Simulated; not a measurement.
{"formula": "La6Sn2Si", "space_group": "Amm2", "property": "surface energy and work function", "of": {"face": "(0 1 1)", "terminations": ["Sn, with La at 0.67 Å beneath it as cut", "La, with Si at 1.79 Å beneath it as cut"]}, "method": {"name": "r²SCAN on a slab", "program": "dft", "known_error": "In our r²SCAN tests on four faces of Fe and Ni, work functions were 0.25 to 1.0 eV too low, and Fe's mean surface energy matched measurement; other magnets' are untested."}, "notes": ["The slab was started in the crystal's magnetic order, and no other was tried at the face.", "The surface stress is rough: in our test on one face of a metal, it went from 0.8 to 1.9 N/m with the mesh and the thickness.", "The cut breaks 15.5 La–La (3.25 to 3.98 Å), 12.9 La–Sn (3.28 to 3.41 Å) and 2.6 La–Si (3.28 Å) bonds per nm², for the two new faces together.", "The slab's two sides differ, so its energy and stress are their means, and any pair of numbers is in the order of the terminations.", "The slab is bare and stoichiometric. A learned potential (PET-OMat) chose its cut and starting positions, from which r²SCAN relaxed it, with its middle held. A reconstruction may have been missed, and no other thickness was tried.", "The values leave out spin–orbit coupling."], "caution": "The crystal's structure or ground state is in some doubt; see the notes after the results.", "structure": {"cell": {"a": 4.535, "b": 14.713, "c": 8.687}, "sites": [["La", "2a", 0, 0, 0], ["La", "2b", 0.5, 0, 0.2673], ["La", "4d", 0, 0.1052, 0.5867], ["La", "4e", 0.5, 0.2007, 0.9264], ["Sn", "4d", 0, 0.1816, 0.2185], ["Si", "2b", 0.5, 0, 0.7614]], "relaxed_in": "r²SCAN", "starting_structure": "a calculated one from the Alexandria database", "slab": {"atoms": 18, "thickness_A": 15.0, "surface_cell": {"a": 4.53, "b": 8.54, "gamma": 90.0}}}, "values": {"mean_surface_energy_J_per_m2": 0.9, "work_function_eV": [3.29, 2.52], "mean_tensile_surface_stress_averaged_over_directions_N_per_m": 0.0, "outer_atoms_move_out_from_slab_middle_A": [{"Sn": -0.49}, {"La": -0.4}]}, "ground_state": {"method": "r²SCAN", "program": "dft", "energy_above_hull_meV_per_atom": 40, "magnetic_order": "ferromagnetic", "kind_of_order_is_decided_in_this_method": false}, "notes_on_the_results": {"notes": ["Another cut of this face gives 0.89 J/m², as the mean of its two sides.", "The remaining notes are on the crystal's structure and ground state.", "Started from a learned potential's guess instead, DFT relaxes the crystal into another form, with space group P-62m and 33.39 Å³ per atom, which is 40 meV per atom lower.", "The crystal lies 40 meV per atom above another structure of this formula, one from Alexandria in space group P-62m.", "The magnetic order is undecided, since a rougher run with opposed spins, which are slight within the atomic spheres, ended near or below parallel spins and wasn't followed up. DFT often gives a metal weak moments that the real one lacks, so this one's may not be real."]}, "run_times": {"this_property": ["The learned potential PET-OMat, first guess at the structure, which DFT may not use (9 atoms): 9 s on 4 vCPUs (Intel Xeon).", "The learned potential PET-OMat, screening and relaxations of candidate slabs, 3 runs (at most 96 atoms): from 46 s (1 face) to 3.6 min (13 faces) on 16 vCPUs (AMD EPYC), summing to 5.2 min.", "r²SCAN relaxation in a fixed cell, 5 runs (spin-polarised, cell with vacuum): from 2.9 min (18 atoms, 40 k-points, 7 steps) to 34 min (36 atoms, 24 k-points, 11 steps) on 16 vCPUs (Intel Xeon), summing to 59 min.", "r²SCAN single point, 9 runs (spin-polarised): from 3.5 min (18 atoms, 84 k-points, cell with vacuum) to 14 min (36 atoms, 48 k-points, cell with vacuum) on 16 vCPUs (Intel Xeon), summing to 60 min.", "Together these used 33 vCPU-hours.", "These runs were for 5 cuts of its faces together."]}}